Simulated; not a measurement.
{"title": "A matched pair for the selective deposition of Mo: Mo(PhEt)₂, with SiMe₂(NMe₂)₂ as the inhibitor, on Mo(110) and on SiO₂", "precursor": "Mo(PhEt)₂ [bis(ethylbenzene)molybdenum]", "inhibitor": "SiMe₂(NMe₂)₂ [bis(dimethylamino)dimethylsilane]", "co-reactant": "H₂ [hydrogen]", "series": ["Selective deposition: each precursor, after SiMe₂(NMe₂)₂ [bis(dimethylamino)dimethylsilane], on two surfaces. The first is bare Mo(110), and the second is amorphous SiO₂ with 4.1 OH per nm²", "Selective deposition: Mo(PhEt)₂ [bis(ethylbenzene)molybdenum], after each inhibitor, on two surfaces. The first is bare Mo(110), and the second is amorphous SiO₂ with 4.1 OH per nm²"], "method": "Plane-wave PAW DFT, on periodic slabs. Learned potentials quenched any glass and proposed the poses and paths, and r²SCAN+rVV10 refined the lowest, so it gives the structures, bond lengths and charges. The other functionals' energies are single points on those structures, with hybrids only where the slab has a gap. A lower pose or path may exist, and only a few sorts of first reaction were searched. On a layer those were up to three sorts at what is left of the surface, and one attack on the inhibitor.", "known_errors": "Such calculations failed our test of whether they predict a measured selectivity. A kinetic rule, which we fixed beforehand, turned their energies into a call of growth on one surface, on the other, or with no selectivity. It was right for 22 of 50 published cases (44%), where always saying “no selectivity” is right for 25. Of the 25 selective cases it got 6 and had 3 backwards, and it called 9 of the other 25 selective. Where all the functionals agreed it was right for 19 of 38. On 24 further cases it got 11, as does that same guess. This tests the slabs, the energies and that rule together, and says nothing of any one energy's accuracy. The simpler comparisons of rates that are given here weren't tested themselves, and neither they nor the methods' agreement should be read as a forecast of whether or where a film grows. Each surface is one small, ideal patch, which is taken to stay as it is. A rate is that of the most reactive site that was found, however scarce, so a face with few such sites can seem as reactive as one with many. Steps, grain boundaries, dirt, later reactions, the precursor's decomposition in the gas and the growth of nuclei are left out, so a ratio of first steps' rates isn't a film's selectivity. This method's transition states missed our check against measurements: r²SCAN+rVV10 put 18 of 19, mostly of small molecules on silicon and metals, lower against the gas than experiments do, and was off by 0.38 eV on average (76% of their mean size, or 3.7 decades in a rate at 250 °C), and rev-vdW-DF2 by 0.30 eV (59%). A second check judged r²SCAN+rVV10's mean errors by pass marks that we fixed beforehand. Its measurements are mostly of small molecules, and its desorptions mostly of weakly bound ones, near 200 K. The 55 free-energy barriers to desorption from metals were 22% off, mostly too high, which passes, but is no better than guessing one value for all (rev-vdW-DF2 was 30% off, mostly too low, and misses). Without Au and Ag r²SCAN+rVV10's error is 32%, which would miss. The 31 on bare oxides and graphite were 18% off, which passes (rev-vdW-DF2 was 29% off, and misses). The 20 prefactors of desorption were 1.5 decades off, mostly too high, which only just passes, but is no better than guessing one value for all. The 16 free-energy barriers to a first reaction on metals were 26% off, mostly too low, which misses (rev-vdW-DF2 was 26% off, mostly too low, and misses). The 14 free-energy barriers to a layer's decomposition on metals were 51% off, mostly too high, which misses, and is no better than guessing one value for all (rev-vdW-DF2 was 50% off, and misses). The worst was four times too high, in a perfect layer that left its fragments no free site, and 3 more layers gave no value. The 10 chances that a precursor reacts at a collision were 4.2 decades off, too high in 8, which misses, and is no better than guessing one value for all (rev-vdW-DF2 was 4.0 decades off, too high in 8, and misses). About half of those references are our estimates from the dose that saturates a face, whereas the calculation is for its best site. The 12 chances that H₂ or CH₄ reacts at a collision with a metal were 1.6 decades off, too high in 12, which passes (rev-vdW-DF2 was 1.0 decades off, too high in 10, and passes). The 43 full layers' densities were 27% off, which misses. On metals the outcome was right for 42 of 43 molecules that react on heating, and 18 of 27 that leave whole, which misses. Another 5 of its slowest cases hadn't ended. No rate was checked for a precursor of Mo, Ru or Hf, on a native oxide, or for any precursor on a layer. The SiO₂ slab isn't in its lowest form. The values here count from the slab as it was prepared, unless they say otherwise.", "definitions": "Energies are electronic ones, in eV, with no zero-point term. A binding energy, a top and a reaction energy count from the surface and the molecule apart, and are negative where they lie lower. A reaction's top is its highest saddle, or what stands in for one, and its products may lie higher still. Its barrier is that top above the whole molecule's bound state, as it's given. No barrier was searched between that state and the gas or a path's start, so the desorption barrier is taken as the binding's size. A reaction's values are those of the site where its path was followed, and its product may lie lower at another. A table of the fastest reaction's rates takes each method's own fastest at each temperature. But on a layer each reaction's way in from the gas was followed too, and gives the top where it's the harder step. A layer's loss counts from the intact layer, with any co-reactant apart. It's that of one of the better-held molecules, so a weaker one may go sooner, and the last ones later. A method that has no value for it is given r²SCAN+rVV10's in the fates. Those and the uptakes are a freshly dosed layer's, before any co-reactant. A star marks what is bound to the surface, and ·H a molecule or ligand that has taken up a hydrogen.", "rates": {"about": "Rates are by transition-state theory, from each named method's energies on r²SCAN+rVV10's structures, with a value for each temperature. The spread is the range of the methods' logarithms. rev-vdW-DF2 and optB88-vdW are close kin, so their agreement shows little. Gases are ideal, with their translation, rigid rotation, symmetry number and spin. Calculated vibrations are r²SCAN+rVV10's harmonic ones, of the whole molecule and of the surface's light atoms that it engages. A small imaginary one counts as real, and any under 50 cm⁻¹ is raised to that. Estimated vibrations come from a rule of ours, which turns a gas's rigid motions into soft vibrations and is fitted to calculated ones, so their prefactors are only typical ones. On 919 calculated states, most of them outside that fit, it misses the free energy's thermal part by 12% on average (about 13-fold in a rate at 280 °C), and by far more with bulky ligands, so it's shifted to match a like calculated state where there is one. For a bulky precursor that is bonded or reacting on an insulator's layer, that shift instead comes from fits of ours to how tightly its structure is held, made on about 4,000 calculated states. With each face left out in turn, they miss those states' thermal part by 5% on average (about threefold in a rate at 250 °C). They're less sure in the most crowded states, and at a top that is no saddle. On a conductor's layer the same fits are used, and are less sure, since they were made on insulators. They're corrected there by half of their mean miss on the clean face, for that precursor or else for others. Every site is taken to cover 0.2 nm², to match the calculated one, to ignore its neighbours and to trap each molecule that strikes it while it's empty. Desorption follows from that by detailed balance. “At once” marks a constant over kT/h, about 10¹³ s⁻¹, where this theory fails and no spread is given. A reaction's rate is how fast an unreacted site is converted for good, if that were its only reaction. A product can fall back until its by-product leaves, or until a further step uses it up, which is assumed to take a second. Only the time that a site spends unreacted is counted, so a rate can exceed that step's. A layer's group that leaves as a molecule counts as lost only once it's in the gas. An H atom that splits off an arriving molecule on a metal is assumed not to return. The rate includes the wait for a molecule, so it can't exceed the collisions, and methods that all reach that limit may still differ on the barrier. Tunnelling, other conformers and a weakly bound molecule's free gliding are left out, so the spread isn't the whole error. These are single steps on an ideal face, and not rates of growth.", "celsius": [150, 250, 350], "pressures_Pa": {"precursor": 10, "inhibitor": 100, "co-reactant": 100}}, "surfaces": {"Mo(110)": {"is": "bare Mo(110)", "work_function_eV": {"r²SCAN+rVV10": 4.74}}, "SiO₂": {"is": "amorphous SiO₂ with 4.1 OH per nm²", "note": "This is one patch of 1.5 nm² of one glass, whose sites differ from each other and from other patches'. It has strained small rings, and hollows about 5 Å deep.", "slab's_band_edges_from_the_vacuum_eV": {"r²SCAN+rVV10": {"highest_filled": -8.15, "lowest_empty": -1.93}, "HSE06-D3(BJ)": {"highest_filled": -9.09, "lowest_empty": -1.75}}}}, "precursor_on_the_clean_surfaces": {"SiO₂": {"cell": "1.45 nm², 101 atoms before the gas, 1×1 k-points and 540 eV", "whole_molecule": {"held_by": "no bond or hydrogen bond, going by distances", "shortest_distances_Å": {"its Mo to the face's H": 2.83}, "bader_charge_of_the_bound_molecule_e": 0.12, "binding_energy_eV": {"r²SCAN+rVV10": -1.25, "rev-vdW-DF2": -1.07, "optB88-vdW": -1.46, "HSE06-D3(BJ)": -1.32, "ωB97M-V": -1.36, "spread": "0.39 eV (31%)"}, "vibrations": "calculated", "desorption": {"log10_prefactor_per_second_at_250_C": 18.4, "log10_rate_constant_per_second": {"r²SCAN+rVV10": [5.3, 7.8, 9.5], "rev-vdW-DF2": [7.4, 9.5, 10.9], "optB88-vdW": [2.8, 5.8, 7.8], "HSE06-D3(BJ)": [4.4, 7.1, 8.9], "ωB97M-V": [4.0, 6.8, 8.6], "spread": [4.6, 3.7, 3.1]}}}, "fastest_reaction_by_r²SCAN+rVV10_at_250_C": {"equation": "O–H* + Mo(PhEt)₂ → O–Mo(PhEt)(PhEt·H)*", "doubts": ["Its top is the highest structure on the lowest way through all that DFT's search calculated, and may be no true saddle.", "Some of these results are doubtful; see the notes after them."], "sort": "addition of the face's O–H to its PhEt ligand and its Mo", "lengths_at_its_top_Å": {"O–H, parting": 2.18, "H–C, forming": 1.13, "Mo–O, forming": 3.33}, "bader_charge_of_the_gas's_atoms_at_its_end_e": 0.81, "reaction_energy_eV": {"r²SCAN+rVV10": -1.13, "rev-vdW-DF2": -1.01, "optB88-vdW": -1.49, "HSE06-D3(BJ)": -1.05, "spread": "0.48 eV (42%)"}, "vibrations": "calculated", "log10_prefactor_per_second_at_250_C": 12.7, "notes_on_the_results": {"doubts": ["An approximate top stands in for its transition state, so its rate is rough. By r²SCAN+rVV10 at 250 °C its product mostly falls back, so its rate rests on the assumed further step, and would be higher if that is quicker.", "Its reaction energy is that of a lower form of the product, to which no way was calculated."]}}, "other_reactions": [{"equation": "Mo(PhEt)₂ → Mo(PhEt)* + PhEt", "doubts": ["Some of these results are doubtful; see the notes after them."], "r²SCAN+rVV10": {"reaction_energy_with_the_by_product_in_the_gas_eV": 1.58}, "notes_on_the_results": {"doubts": ["Its top is a constrained structure, and no saddle."]}}]}}, "inhibitor_on_the_clean_surfaces": {"Mo(110)": {"cell": "1.12 nm², 64 atoms before the gas, 3×3 k-points and 510 eV", "doubts": ["Some of these results are doubtful; see the notes after them."], "whole_molecule": {"held_by": "2 bonds between its N and the face's Mo, 2 bonds between its Si and the face's Mo and 2 bonds between its C and the face's Mo", "shortest_distances_Å": {"its N to the face's Mo": 2.25, "its Si to the face's Mo": 2.76, "its C to the face's Mo": 2.63}, "its_most_stretched_bond": "Si–N, by 16%", "bader_charge_of_the_bound_molecule_e": -0.75, "binding_energy_eV": {"r²SCAN+rVV10": -1.84, "rev-vdW-DF2": -1.55, "optB88-vdW": -1.46, "spread": "0.38 eV (21%)"}, "vibrations": "calculated", "desorption": {"log10_prefactor_per_second_at_250_C": 21.4, "log10_rate_constant_per_second": {"r²SCAN+rVV10": [-0.8, 3.5, 6.3], "rev-vdW-DF2": [2.6, 6.2, 8.7], "optB88-vdW": [3.7, 7.1, 9.4], "spread": [4.5, 3.6, 3.1]}}}, "fastest_reaction_by_r²SCAN+rVV10_at_250_C": {"equation": "SiMe₂(NMe₂)₂ → C₆H₁₇N₂Si* + H*, by C–H scission", "doubts": ["Some of these results are doubtful; see the notes after them."], "sort": "scission of one of its C–H bonds", "lengths_at_its_top_Å": {"C–H, parting": 1.44}, "bader_charge_of_the_gas's_atoms_at_its_end_e": -1.15, "reaction_energy_eV": {"r²SCAN+rVV10": -2.79, "rev-vdW-DF2": -2.43, "optB88-vdW": -2.37, "spread": "0.42 eV (15%)"}, "vibrations": "calculated and estimated", "log10_prefactor_per_second_at_250_C": 13.2, "notes_on_the_results": {"doubts": ["Its reaction energy is that of a lower form of the product, to which no way was calculated."]}}, "other_reactions": [{"equation": "SiMe₂(NMe₂)₂ → SiMe₂(NMe₂)* + NMe₂*", "doubts": ["Some of these results are doubtful; see the notes after them."], "r²SCAN+rVV10": {"reaction_energy_eV": -2.49}, "notes_on_the_results": {"doubts": ["On its path the molecule comes near its periodic image, so the values include that contact."]}}], "notes_on_the_results": {"doubts": ["The bound molecule comes within 3.0 Å of its periodic image, so its energy includes that contact."]}}, "SiO₂": {"cell": "1.45 nm², 101 atoms before the gas, 1×1 k-points and 540 eV", "whole_molecule": {"held_by": "2 hydrogen bonds between its N and the face's H", "shortest_distances_Å": {"its N to the face's H": 1.6}, "bader_charge_of_the_bound_molecule_e": 0.17, "binding_energy_eV": {"r²SCAN+rVV10": -1.3, "rev-vdW-DF2": -1.23, "optB88-vdW": -1.45, "HSE06-D3(BJ)": -1.28, "ωB97M-V": -1.21, "spread": "0.24 eV (18%)"}, "vibrations": "calculated", "desorption": {"log10_prefactor_per_second_at_250_C": 20.2, "log10_rate_constant_per_second": {"r²SCAN+rVV10": [5.7, 8.5, 10.3], "rev-vdW-DF2": [6.5, 9.1, 10.9], "optB88-vdW": [3.9, 7.0, 9.1], "HSE06-D3(BJ)": [5.9, 8.6, 10.4], "ωB97M-V": [6.7, 9.3, 11.0], "spread": [2.8, 2.3, 1.9]}}}, "fastest_reaction_by_r²SCAN+rVV10_at_250_C": {"equation": "O–H* + SiMe₂(NMe₂)₂ → O–SiMe₂(NMe₂)* + HNMe₂", "sort": "exchange of its NMe₂ with the face's O–H", "lengths_at_its_top_Å": {"O–H, parting": 1.95, "H–N, forming": 1.02, "Si–O, forming": 2.2}, "desorption_barrier_of_the_by_product_eV": {"r²SCAN+rVV10": 0.41, "rev-vdW-DF2": 0.37, "optB88-vdW": 0.54, "HSE06-D3(BJ)": 0.41, "ωB97M-V": 0.45, "spread": "0.17 eV (41%)"}, "vibrations": "calculated", "log10_prefactor_per_second_at_250_C": 11.3}}}, "inhibitor_layers": {"Mo(110)": {"form": "a layer of SiC₆H₁₇N₂ from SiMe₂(NMe₂)₂, held by C–Mo and N–Mo bonds (SiMe₂(NMe₂)₂ → SiC₆H₁₇N₂* + ½ H₂)", "doubts": ["Some of these results are doubtful; see the notes after them."], "molecules_in_the_cell": 3, "molecules_per_nm2": 2.0, "height_Å": 5.6, "bonds_to_the_face": {"C–Mo": {"for_each_molecule": 2.3, "mean_Å": 2.39}, "N–Mo": {"for_each_molecule": 1.7, "mean_Å": 2.5}}, "share_of_the_face_hidden_from_above": 0.94, "widest_opening_from_above_Å": 1.3, "widest_opening_with_one_missing_Å": 5.2, "energy_of_adding_the_first_eV": {"r²SCAN+rVV10": -2.08, "rev-vdW-DF2": -1.85, "optB88-vdW": -1.8, "spread": "0.28 eV (13%)"}, "loss_by_heat": {"equation": "C₆H₁₇N₂Si* → CH₂* + C₅H₁₅N₂Si*", "doubts": ["Only the scission of one of each molecule's Si–C bonds was searched. Its other bonds may part far sooner.", "Some of these results are doubtful; see the notes after them."], "reaction_energy_eV": {"r²SCAN+rVV10": -0.36, "rev-vdW-DF2": -0.3, "optB88-vdW": -0.18, "spread": "0.18 eV (50%)"}, "vibrations": "calculated and estimated", "log10_rate_of_crossing_its_top_per_molecule_per_second": {"r²SCAN+rVV10": [10.2, 10.7, 11.1], "rev-vdW-DF2": [10.7, 11.1, 11.4], "optB88-vdW": [9.7, 10.3, 10.7], "spread": [1.0, 0.8, 0.7]}, "notes_on_the_results": {"doubts": ["By r²SCAN+rVV10 at 250 °C its product mostly falls back, so its rate of crossing is an upper limit on its decomposing by this path.", "In C₆H₁₇N₂Si* → CH₂* + C₅H₁₅N₂Si* nothing was followed to the gas. Its products lie where the path ended, which may be far above their lowest places. So the molecule may decompose nearly as fast as it crosses that top."]}}, "notes_on_the_results": {"doubts": ["The program warned of the cell with 4 molecules (density in vacuum)."]}}, "SiO₂": {"form": "a layer of SiC₄H₁₂N from SiMe₂(NMe₂)₂, held by Si–O bonds, in place of some of the face's H (SiMe₂(NMe₂)₂ + H* → SiC₄H₁₂N* + C₂H₇N)", "molecules_in_the_cell": 3, "molecules_per_nm2": 2.1, "height_Å": 3.8, "bonds_to_the_face": {"Si–O": {"for_each_molecule": 1.0, "mean_Å": 1.68}}, "share_of_the_face_hidden_from_above": 0.74, "widest_opening_from_above_Å": 4.0, "widest_opening_with_one_missing_Å": 6.1, "face's_protons_left_in_the_cell": {"O–H": 3}, "energy_of_adding_the_first_eV": {"r²SCAN+rVV10": -1.47, "rev-vdW-DF2": -1.4, "optB88-vdW": -1.56, "HSE06-D3(BJ)": -1.49, "ωB97M-V": -1.41, "spread": "0.16 eV (11%)"}, "loss_by_heat": {"equation": "C₄H₁₂NOSi* + H* → C₄H₁₃NOSi", "doubts": ["Some of these results are doubtful; see the notes after them."], "reaction_energy_with_the_by_product_in_the_gas_eV": {"r²SCAN+rVV10": 2.52, "rev-vdW-DF2": 2.26, "optB88-vdW": 2.59, "HSE06-D3(BJ)": 2.54, "ωB97M-V": 2.56, "spread": "0.33 eV (13%)"}, "vibrations": "calculated", "log10_rate_per_molecule_per_second": {"r²SCAN+rVV10": [-11.2, -6.6, -3.4], "rev-vdW-DF2": [-9.2, -4.9, -2.0], "optB88-vdW": [-10.5, -5.7, -2.6], "HSE06-D3(BJ)": [-10.9, -6.3, -3.2], "ωB97M-V": [-10.9, -6.3, -3.2], "spread": [2.0, 1.7, 1.4]}, "notes_on_the_results": {"doubts": ["Another proposed path, which might be lower, came to nothing in DFT.", "A path with a saddle 0.22 eV lower was passed over, for its poorer product or its other stages.", "The layer is crowded, in that its weakest molecule gains 0.5 eV less than a lone one in r²SCAN+rVV10. Any one molecule's loss can relieve that, so a fast loss may only thin the layer."]}}, "loss_by_H₂": {"equation": "C₄H₁₂NSi* + H₂ → C₄H₁₃NSi + H*", "doubts": ["Some of these results are doubtful; see the notes after them."], "reaction_energy_with_the_by_product_in_the_gas_eV": {"r²SCAN+rVV10": 1.38, "rev-vdW-DF2": 1.21, "optB88-vdW": 1.52, "HSE06-D3(BJ)": 1.34, "ωB97M-V": 1.49, "spread": "0.31 eV (22%)"}, "vibrations": "calculated", "log10_rate_per_molecule_per_second": {"r²SCAN+rVV10": [-27.7, -21.8, -17.7], "rev-vdW-DF2": [-26.4, -20.7, -16.8], "optB88-vdW": [-27.9, -21.9, -17.8], "HSE06-D3(BJ)": [-27.3, -21.4, -17.4], "ωB97M-V": [-30.0, -23.6, -19.2], "spread": [3.6, 2.9, 2.4]}, "notes_on_the_results": {"doubts": ["The layer is crowded, in that its weakest molecule gains 0.5 eV less than a lone one in r²SCAN+rVV10. Any one molecule's loss can relieve that, so a fast loss may only thin the layer."]}}}}, "precursor_on_a_full_layer": {"Mo(110)": {"note": "These take the layer as given, though r²SCAN+rVV10 doesn't show it to stay at 150 or 250 or 350 °C.", "cell": "1.54 nm², with 166 atoms in the slab and its layer, 2×2 k-points and a cutoff of 510 eV", "whole_molecule": {"held_by": "no bond or hydrogen bond, going by distances", "shortest_distances_Å": {"its C to an inhibitor's H": 2.6}, "height_of_its_Mo_above_the_undisturbed_layer's_highest_heavy_atom_Å": 2.4, "bader_charge_of_the_bound_molecule_e": -0.01, "binding_energy_eV": {"r²SCAN+rVV10": -0.87, "rev-vdW-DF2": -0.73, "optB88-vdW": -1.08, "spread": "0.35 eV (40%)"}, "vibrations": "estimated", "desorption": {"log10_prefactor_per_second_at_250_C": 18.4, "log10_rate_constant_per_second": {"r²SCAN+rVV10": [9.4, 11.1, 12.3], "rev-vdW-DF2": [11.0, 12.5, "at once"], "optB88-vdW": [6.9, 9.1, 10.6], "spread": [4.1, 3.4, null]}}}, "fastest_reaction_by_r²SCAN+rVV10_at_250_C": {"equation": "Mo(PhEt)₂ → C₁₆H₁₉Mo* + H*, by C–H scission", "doubts": ["Some of these results are doubtful; see the notes after them."], "sort": "scission of one of its C–H bonds", "lengths_at_its_top_Å": {"C–H, parting": 1.57}, "reaction_energy_eV": {"r²SCAN+rVV10": -0.56, "rev-vdW-DF2": -0.23, "optB88-vdW": -0.5, "spread": "0.33 eV (59%)"}, "vibrations": "estimated", "log10_prefactor_per_second_at_250_C": 12.1, "notes_on_the_results": {"doubts": ["By r²SCAN+rVV10 at 250 °C its H could return within a second, so its rate holds only if that H is carried off.", "The search moved inhibitors by up to 2.4 Å across the face, and the energies include that. No barrier to those moves was calculated, so the layer may block more than this shows."]}}, "other_reactions": [{"equation": "[C₆H₁₇N₂Si]* + Mo(PhEt)₂ → [C₆H₁₇N₂Si]Mo(PhEt)* + PhEt, where the inhibitor's group is in square brackets", "doubts": ["Some of these results are doubtful; see the notes after them."], "r²SCAN+rVV10": {"reaction_energy_with_the_by_product_in_the_gas_eV": 2.33}, "notes_on_the_results": {"doubts": ["Its saddle wasn't followed down to the reactants and the products.", "In the learned potential its products didn't keep the equation's bonds while they lay together on the surface, so only their energy apart is given."]}}]}, "SiO₂": {"cell": "1.45 nm², with 152 atoms in the slab and its layer, 1×1 k-points and a cutoff of 540 eV", "not_searched": ["The clean face's reaction Mo(PhEt)₂ → Mo(PhEt)* + PhEt wasn't searched here."], "whole_molecule": {"held_by": "no bond or hydrogen bond, going by distances", "shortest_distances_Å": {"its H to an inhibitor's H": 2.15}, "height_of_its_Mo_above_the_undisturbed_layer's_highest_heavy_atom_Å": 1.6, "bader_charge_of_the_bound_molecule_e": 0.01, "binding_energy_eV": {"r²SCAN+rVV10": -0.73, "rev-vdW-DF2": -0.61, "optB88-vdW": -1.06, "HSE06-D3(BJ)": -0.76, "ωB97M-V": -1.01, "spread": "0.45 eV (62%)"}, "vibrations": "estimated", "desorption": {"log10_prefactor_per_second_at_250_C": 18.4, "log10_rate_constant_per_second": {"r²SCAN+rVV10": [11.0, 12.5, "at once"], "rev-vdW-DF2": [12.5, "at once", "at once"], "optB88-vdW": [7.1, 9.3, 10.8], "HSE06-D3(BJ)": [10.7, 12.2, "at once"], "ωB97M-V": [7.8, 9.8, 11.2], "spread": [5.4, null, null]}}}, "other_reactions": [{"equation": "O–H* + Mo(PhEt)₂ → O–Mo(PhEt)(PhEt·H)*", "r²SCAN+rVV10": {"reaction_energy_eV": 0.6}, "notes_on_the_results": {"doubts": ["At 250 °C its product mostly falls back."]}}]}}, "precursor_on_a_layer_with_one_molecule_missing": {"Mo(110)": {"note": "These take the layer as given, though r²SCAN+rVV10 doesn't show it to stay at 150 or 250 or 350 °C.", "cell": "1.54 nm², with 140 atoms in the slab and its layer, 2×2 k-points and a cutoff of 510 eV", "not_searched": ["No further reaction was searched, since in the learned potential the precursor reacts freely with the face itself."], "whole_molecule": {"held_by": "bonding of its Mo to the face's Mo, bonding of its H to the face's Mo and bonding of its C to the face's Mo", "shortest_distances_Å": {"its Mo to the face's Mo": 2.39}, "height_of_its_Mo_above_the_undisturbed_layer's_highest_heavy_atom_Å": -2.8, "bader_charge_of_the_bound_molecule_e": -0.47, "binding_energy_eV": {"r²SCAN+rVV10": -1.88, "rev-vdW-DF2": -1.71, "optB88-vdW": -2.16, "spread": "0.45 eV (24%)"}, "vibrations": "estimated", "desorption": {"log10_prefactor_per_second_at_250_C": 15.4, "log10_rate_constant_per_second": {"r²SCAN+rVV10": [-7.8, -3.4, -0.3], "rev-vdW-DF2": [-5.8, -1.7, 1.1], "optB88-vdW": [-11.1, -6.0, -2.6], "spread": [5.3, 4.3, 3.7]}}}, "fastest_reaction_by_r²SCAN+rVV10_at_250_C": {"equation": "Mo(PhEt)₂ → C₁₆H₁₉Mo* + H*, by C–H scission", "sort": "scission of one of its C–H bonds", "lengths_at_its_top_Å": {"C–H, parting": 1.36}, "reaction_energy_eV": {"r²SCAN+rVV10": -2.34, "rev-vdW-DF2": -2.11, "optB88-vdW": -2.6, "spread": "0.49 eV (21%)"}, "vibrations": "estimated"}}, "SiO₂": {"cell": "1.45 nm², with 135 atoms in the slab and its layer, 1×1 k-points and a cutoff of 540 eV", "not_searched": ["The clean face's reaction Mo(PhEt)₂ → Mo(PhEt)* + PhEt wasn't searched here."], "whole_molecule": {"held_by": "no bond or hydrogen bond, going by distances", "shortest_distances_Å": {"its H to an inhibitor's H": 2.04}, "height_of_its_Mo_above_the_undisturbed_layer's_highest_heavy_atom_Å": 0.4, "bader_charge_of_the_bound_molecule_e": 0.02, "binding_energy_eV": {"r²SCAN+rVV10": -0.92, "rev-vdW-DF2": -0.85, "optB88-vdW": -1.27, "HSE06-D3(BJ)": -1.03, "ωB97M-V": -1.05, "spread": "0.42 eV (46%)"}, "vibrations": "estimated", "desorption": {"log10_prefactor_per_second_at_250_C": 18.4, "log10_rate_constant_per_second": {"r²SCAN+rVV10": [8.8, 10.7, 11.9], "rev-vdW-DF2": [9.6, 11.3, 12.5], "optB88-vdW": [4.7, 7.3, 9.1], "HSE06-D3(BJ)": [7.5, 9.6, 11.0], "ωB97M-V": [7.2, 9.4, 10.8], "spread": [4.9, 4.0, 3.4]}}}, "fastest_reaction_by_r²SCAN+rVV10_at_250_C": {"equation": "O–H* + Mo(PhEt)₂ → O–Mo(PhEt)(PhEt·H)*", "doubts": ["Some of these results are doubtful; see the notes after them."], "sort": "addition of the face's O–H to its PhEt ligand and its Mo", "lengths_at_its_top_Å": {"O–H, parting": 1.33, "H–C, forming": 2.02, "Mo–O, forming": 2.33}, "reaction_energy_eV": {"r²SCAN+rVV10": -0.13, "rev-vdW-DF2": 0.05, "optB88-vdW": -0.5, "HSE06-D3(BJ)": -0.02, "ωB97M-V": -0.23, "spread": "0.55 eV (423%)"}, "vibrations": "estimated", "log10_prefactor_per_second_at_250_C": 12.2, "notes_on_the_results": {"doubts": ["The precursor reacts much more slowly here than on the full layer. That layer's easiest path was tried here too, less the missing molecule, and did worse than there. A real gap has full layer around it, so this doesn't show that it blocks better.", "Its saddle wasn't followed down to the reactants and the products.", "The search met a form of the layer that lies 0.30 eV below the one that it was given, and its energies count from that."]}}, "notes_on_the_results": {"doubts": ["The search met a form of the layer that lies 0.30 eV below the one that it was given, and its energies count from that."]}}}, "comparison": {"about": "These are calculated steps on ideal slabs, and no forecast of whether or where a film grows, even where the methods agree. A rule that we built on such steps called 22 of 50 published cases of selective deposition rightly (44%), where always saying “no selectivity” gets 25. What follows comes from the same states as the rates above. The precursor's uptake is how often an empty site gains it for at least a second. Where the bound molecule stays that long, every collision is assumed to count, less any that a calculated saddle before that state turns back. Otherwise it's the collisions times the chance of its likeliest reaction that leaves its central atom there. It has a range where a product can fall back or carry that atom off, or where the whole molecule, if it ignored its neighbours, would fill most sites but leaves within a second, as the further step that uses that state up takes a second or no time. Where r²SCAN+rVV10 has a by-product leave within that second, its calculated exit is the further step, and gives no range. By our own criterion the inhibitor stays where a lone molecule takes the layer's form within 100 s at 100 Pa, and then can't return to the gas within a second. A form that loses an H to a metal, or an acidic one to a bare metallic nitride's N or a metal's adsorbed O (whose hop to the metal is assumed), stays instead unless it's over 0.2 eV uphill in free energy, with that H adsorbed or gone as H₂ at 0.1 Pa, and always where we lack the H's energy. The layer is then taken to be complete, unless heat removes one of its molecules, or takes one over the top of a scission on a metal (other than a β hydrogen's), within a second, which may only thin it, and the precursor then has no rate. Nor has it where a form that wouldn't last crosses such a top, or loses one of two fragments other than H, sooner than it returns to the gas. Otherwise, where no form stays the surface is taken to be clean, though a few molecules may still break there, and where only another form does, whose layer wasn't calculated, the precursor has no rate. A layer is full by our own cut-off on what a further molecule gains, and a missing molecule's site is as it was before the inhibitor came. Further bonds, cross-links and reactions of a molecule's leftover ligands are left out, and only a few sorts of loss were searched. A form that has given off a by-product is assumed not to return, though on a hydroxylated oxide it might, by taking a neighbouring OH's proton.", "the_inhibitor's_fate": {"Mo(110)": {"note": "These leave out a possible way of decomposing, which wasn't searched.", "r²SCAN+rVV10": ["thins or decomposes", "thins or decomposes", "thins or decomposes"], "rev-vdW-DF2": ["thins or decomposes", "thins or decomposes", "thins or decomposes"], "optB88-vdW": ["thins or decomposes", "thins or decomposes", "thins or decomposes"]}, "SiO₂": {"r²SCAN+rVV10": ["stays", "stays", "stays"], "rev-vdW-DF2": ["stays", "stays", "stays"], "optB88-vdW": ["stays", "stays", "stays"], "HSE06-D3(BJ)": ["stays", "stays", "stays"], "ωB97M-V": ["stays", "stays", "stays"]}}, "log10_of_the_precursor's_uptake_on_Mo(110)_over_that_on_SiO₂": {"without the inhibitor": {"r²SCAN+rVV10": ["5.9 to 7.4", "5.9 to 9.7", "5.9 to 11.3"], "rev-vdW-DF2": ["6.5 to 8.9", "6.4 to 10.9", "6.3 to 12.3"], "optB88-vdW": ["0.0 to 3.2", "2.0 to 6.3", "2.6 to 8.4"], "spread": [6.5, 4.6, 3.9]}}, "at_250_C": {"the inhibitor": "By r²SCAN+rVV10, on Mo(110) the inhibitor thins or decomposes, and on SiO₂ it stays. On Mo(110) heat breaks up a better-held molecule of the layer in very roughly 10^-11 s (C₆H₁₇N₂Si* → CH₂* + C₅H₁₅N₂Si*, -0.4 eV), though its fragments may rejoin. What that leaves can differ from the calculated gap. On SiO₂ one more molecule would still lower the free energy, by up to 0.5 eV, so a real layer may be denser, and may block better. On SiO₂ each of its molecules keeps a reactive group on its Si, whose further reactions are left out.", "without the inhibitor": "By r²SCAN+rVV10, on Mo(110) the precursor binds by 4.0 eV and stays, and is assumed to be taken up at every collision, which is an upper limit, as any barrier on its way in is left out. On Mo(110) its bound state already has a bond far longer than in the gas, and so is partly reacted. On SiO₂ the precursor is taken up by reacting (O–H* + Mo(PhEt)₂ → O–Mo(PhEt)(PhEt·H)*), at very roughly 10^-6 s⁻¹, or at very roughly 10^-2 s⁻¹ if that product, which can fall back, is used up at once. On SiO₂ the top is approximate, so the rate is rough. On SiO₂ that reaction may have an easier way than the one that is given, so the rate may be too low. Its calculated uptake is at least tenfold faster on Mo(110) by all 3 methods."}}, "run_times": {"about": "Measured hours of all the calculations that this pair draws on, most of which other records share. A card is a GPU.", "programs": ["dft", "dft", "PET-MAD-S 1.6.0", "simple-dftd3 1.7"], "r²SCAN+rVV10": {"core_hours": 1861.58, "card_hours": 2.24}, "rev-vdW-DF2": {"core_hours": 168.22}, "optB88-vdW": {"core_hours": 148.01}, "HSE06-D3(BJ)": {"core_hours": 10.04, "card_hours": 0.2}, "ωB97M-V": {"core_hours": 26.69, "card_hours": 0.37}, "searches, and other runs": {"core_hours": 630.52, "card_hours": 0.29}}}